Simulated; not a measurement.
{"formula": "CuPdTeO6", "space_group": "C2/c", "property": "magnetic ordering temperature, exchange couplings and magnons", "method": {"name": "r²SCAN+U (U = 3 eV on Cu) fit to collinear orders' energies, with a classical Monte Carlo", "program": "The DFT code and UppASD 6.0.2", "known_error": "Our tests had too few crystals with such spins to give its error."}, "notes": ["The couplings are from the energies of collinear orders, with the relaxed crystal held. 15 runs were made, in cells of up to 72 atoms. The k-meshes have 12 to 24 points.", "The magnons are from linear spin-wave theory without anisotropy.", "Without a U, this fit gave KCuF₃ five times its measured temperature, so with spins on Cu its temperatures may be far too high.", "The Curie–Weiss temperature is much rougher than an ordering temperature, and can have the wrong sign where couplings compete.", "A coupling's neighbours are the number of such pairs that an atom of its first site has, on average.", "With the same couplings, quantum spins S would have mean-field and Curie–Weiss temperatures (S + 1)/S times as large as these classical ones.", "With a U the couplings and magnons may still be too strong. Classical spins order too low, which can hide that in the temperature.", "The values leave out spin–orbit coupling.", "The remaining notes are on the crystal's structure and ground state.", "In our tests on ten oxides and oxychlorides of divalent Cu, the gap in r²SCAN with a U missed measured ones by 0.4 eV on average, and was from 1.0 too narrow to 0.4 too wide.", "r²SCAN+U can choose the wrong magnetic order, or give one to a crystal that really has none.", "Where Cu is beyond divalent, the gap and the moments can be false: r²SCAN with a U gave both to LaCuO₃, whose films are paramagnetic metals (Wang et al., arXiv:2504.07369, 2025).", "With a U, an order of the d orbitals can distort a crystal far more than it really does."], "values": {"neel_temperature_K": 8.4, "mean_field_temperature_K": 14, "curie_weiss_temperature_K": -8.8, "model_keeps_the_order": true, "magnon_bandwidth_meV": 9.1, "fastest_magnon_speed_km_per_s": 5.5, "slowest_magnon_speed_km_per_s": 1.1, "mean_spins_with_what_they_induce_μB": {"Cu": 1.0}, "chief_couplings": [{"pair": "Cu–Cu", "distance_Å": 4.48, "neighbours": 2, "spins": "opposed", "J_meV": -0.05}, {"pair": "Cu–Cu", "distance_Å": 5.02, "neighbours": 2, "spins": "parallel", "J_meV": 0.26}, {"pair": "Cu–Cu", "distance_Å": 5.13, "neighbours": 2, "spins": "opposed", "J_meV": -0.21}, {"pair": "Cu–Cu", "distance_Å": 6.45, "neighbours": 2, "spins": "opposed", "J_meV": -1.18}, {"pair": "Cu–Cu", "distance_Å": 6.68, "neighbours": 4, "spins": "parallel", "J_meV": 0.07}, {"pair": "Cu–Cu", "distance_Å": 6.94, "neighbours": 4, "spins": "parallel", "J_meV": -0.05}]}, "structure": {"cell": {"a": 5.016, "b": 8.946, "c": 8.957, "beta": 94.58}, "sites": [["Cu", "4a", 0, 0, 0], ["Pd", "4e", 0, 0.3392, 0.25], ["Te", "4e", 0, 0.6725, 0.25], ["O", "8f", 0.1631, 0.491, 0.8706], ["O", "8f", 0.1826, 0.1731, 0.8698], ["O", "8f", 0.1939, 0.1793, 0.3663]], "relaxed_in": "r²SCAN+U (U = 3 eV on Cu)", "starting_structure": "a calculated one from the Alexandria database"}, "ground_state": {"method": "r²SCAN+U", "program": "dft", "energy_above_hull_meV_per_atom": 15, "magnetic_order": "antiferromagnetic"}, "notes_on_the_results": {"notes": ["They are fitted to E = −Σ J e·e over pairs of unit vectors, so a positive J favours parallel spins. There are 7 couplings, out to 6.9 Å, which take in those of longer bonds. Of the couplings, 1 is too small to tell from none, and taken as none. The fit misses the energies by 0.01 meV per spin, where those energies span 3.2 meV per spin.", "All of one atom's couplings add up to: Cu +3.53 meV. In such a sum each counts as positive where it favours this order. In the model, parallel spins lie 2.9 meV per spin above this order, with the structure held.", "In the model this order is stable against every small turn, so no spiral, canting or other order lies lower.", "The remaining notes are on the crystal's structure and ground state.", "The crystal's relaxation began in space group P-31c with 18 atoms in the primitive cell, and didn't keep that symmetry."]}, "run_times": {"this_property": ["r²SCAN+U single point, 15 runs (spin-polarised): from 19 s (36 atoms, 24 k-points) to 54 s (72 atoms, 20 k-points) on 16 vCPUs (AMD EPYC), summing to 9.4 min.", "UppASD, classical Heisenberg Monte Carlo temperature scan with the model's ground state and spin waves (4 spins and 32 couplings per cell, supercells of some thousands of spins): 20 s on 16 vCPUs (AMD EPYC).", "Together these used 2.6 vCPU-hours."]}}